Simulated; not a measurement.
{"formula": "Cs3ScF6", "space_group": "P4/mnc", "property": "band gap", "method": {"name": "HSE06, without phonons or spin–orbit coupling, but for the values that name the coupling", "program": "dft"}, "notes": ["HSE06's band edges were sought on its k-mesh, at points where the ground state's bands lie at or near their edges, and where its own levels pointed to a narrower gap. So a place that symmetry doesn't fix is usually taken from those bands, and is only rough.", "Coordinates of k are in the reciprocal axes of the conventional cell."], "structure": {"cell": {"a": 6.682, "c": 9.826}, "sites": [["Cs", "2a", 0, 0, 0], ["Cs", "4d", 0, 0.5, 0.25], ["Sc", "2b", 0, 0, 0.5], ["F", "4e", 0, 0, 0.2931], ["F", "8h", 0.2295, 0.3648, 0]], "relaxed_in": "r²SCAN", "starting_structure": "a calculated one from the Materials Project"}, "values": {"band_gap_eV": 8.41, "gap_type": "indirect", "valence_top_at": "near k = (0.4, 0, 0)", "conduction_bottom_at": "Γ", "least_direct_gap_eV": 8.53, "least_direct_gap_at": "Γ", "band_gap_with_spin_orbit_eV": 8.4}, "ground_state": {"method": "r²SCAN", "program": "dft", "energy_above_hull_meV_per_atom": 0, "band_gap_eV": 7.23, "magnetic_order": "none"}, "notes_on_the_results": {"notes": ["The gap with spin–orbit coupling is HSE06's, less the 0.01 eV that the coupling takes from the gap in r²SCAN on this structure."], "on_the_method": {"known_error": "In our tests on 19 halides to which it gave over 6 eV, HSE06 was 2 eV narrower than the measured gap on average."}}, "run_times": {"this_property": ["HSE06 single point with band energies (20 atoms, 18 k-points, bands at 5 k-points): 13 s on 16 vCPUs (AMD EPYC).", "r²SCAN+SOC single point with band energies (20 atoms, 36 k-points, with a search for the band edges over many further k-points): 17 s on 16 vCPUs (Intel Xeon).", "Together these used 8.0 vCPU-minutes.", "Of these, the runs added for a study of the band edges with spin–orbit coupling (methods run: r²SCAN+SOC) used 4.5 vCPU-minutes.", "A calculation may also rest on runs that weren't added for it."]}}